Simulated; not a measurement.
{"formula": "RbH", "space_group": "Fm-3m", "property": "point defect", "of": {"defect": "Dy on Rb's site"}, "method": {"name": "r²SCAN+rVV10 supercell at one k-point, searched from several starting structures in PBEsol, corrected for its size, and set against HSE06's band edges, with the 4f electrons of Dy held in the core, as many as Dy³⁺ has", "program": "VASP 6.6.1, with our DFT code for the band edges and the permittivity, and pydefect 0.10.1 for the correction", "known_error": "This sort of defect wasn't checked systematically, but donors' levels deeper than 0.1 eV were 0.4 eV from measured ones on average, and anion vacancies' 0.6 eV; any level at which the 4f shell of Dy gains or loses an electron is missing, and so is any charge that needs one; formation energies were 0.5 eV off for Schottky and Frenkel pairs, nearly all in halides, and a like calculation of neutral oxygen vacancies was 0.8 eV off."}, "notes": ["Charges from +2 to 0 were calculated, in a supercell of 54 atoms whose images lie 12.6 Å apart. There, at one mean-value k-point, away from Γ, VASP relaxed ten defect structures with PBEsol, and then, with r²SCAN+rVV10, the best at each charge that the defect held. A relaxation stops, often at its first step in the second functional, once it is predicted to gain under 4 meV more in the first or 8 meV in the second, and that gain is counted. One that runs out of steps may have up to 50 meV left. The size correction (after Kumagai and Oba) uses a static permittivity of 7.2.", "The remaining notes are on the crystal's structure and ground state.", "The gap in r²SCAN+rVV10 is typically 20 to 30% too narrow, by our tests."], "caution": "Some of these results are doubtful; see the notes after them.", "values": {"host_band_gap_eV": 3.9, "stable_charges": [2, 1, 0], "further_charges_may_be_stable": true, "transition_levels": [{"charges": "+2/+1", "above_valence_band_eV": 2.67, "below_conduction_band_eV": 1.23}, {"charges": "+1/0", "above_valence_band_eV": 3.6, "below_conduction_band_eV": 0.3, "kind": "probably a shallow donor"}], "formation_energy_with_fermi_level_at_valence_band_top_eV": {"+2": -3.36, "+1": -0.69, "0": 2.91}, "formation_energy_with_fermi_level_in_mid_gap_eV": 0.54, "growth_for_these_energies": {"chemical_potentials_from_elements_at_0_K_eV": {"Dy": -1.38, "Rb": 0.0}, "in_equilibrium_with": ["elemental Rb", "solid DyH₂ from the Materials Project"]}, "unpaired_electrons_outside_4f_shells": {"+2": 0, "+1": 1, "0": 2}, "capture_of_a_carrier": {"charge_before": 1, "captures": "hole", "zero_phonon_line_eV": 2.67, "relaxation_energy_eV": 0.48, "mean_phonon_energy_meV": 101, "huang_rhys_factor": null, "classical_barrier_to_nonradiative_capture_eV": 2.49, "emission_peak_if_radiative_eV": 2.19, "emission_width_at_300_K_eV": 0.53}}, "structure": {"cell": {"a": 5.948}, "sites": [["Rb", "4a", 0, 0, 0], ["H", "4b", 0.5, 0.5, 0.5]], "relaxed_in": "r²SCAN+rVV10", "starting_structure": "a measured one, of the deuterated compound, from the Crystallography Open Database"}, "ground_state": {"method": "r²SCAN+rVV10", "program": "our DFT code", "energy_above_hull_meV_per_atom": 0, "magnetic_order": "none"}, "notes_on_the_results": {"notes": ["Aligned by the mean electrostatic potential, HSE06's valence-band top lies 0.43 eV below r²SCAN+rVV10's, and its conduction-band bottom 0.26 eV above r²SCAN+rVV10's, whose gap is 3.22 eV with the supercell's settings. Unless it is said below, a deep level stays put while those edges move, so its depth changes by that edge's shift.", "At a charge of 0 the electron has a wide orbital made of the band's own states, so that electron's energy is counted from the conduction-band bottom, and moves with it from r²SCAN to HSE06.", "At a charge of +2, it has 6 H at 2.22 Å, where Rb had 6 H at 2.97 Å, and 6 H atoms have moved 0.7 to 0.8 Å towards the defect's site. At a charge of +1, with one unpaired electron and 57% of the atoms' spin on one Dy, it has 6 H at 2.28 Å, where Rb had 6 H at 2.97 Å, and 6 H atoms have moved 0.7 Å towards the defect's site. At a charge of 0, with two unpaired electrons and 37% of the atoms' spin on one Dy, it has 6 H at 2.28 Å, where Rb had 6 H at 2.97 Å, and 6 H atoms have moved 0.7 Å towards the defect's site.", "By these energies the crystal can't form from H₂ at 1000 K and 1 bar (−0.71 eV for H), so the growth that needs the least of that gas is taken, whether or not it is the best.", "At a charge of +1 the defect can capture a hole from the valence-band top, which frees 2.67 eV. The atoms then move, by 2.2 amu^½ Å in mass-weighted distance, and give 0.48 eV to phonons, so the emission peaks at 2.19 eV. Of that relaxation, 0.35 eV is the correction for the cell's size, mostly for the ions' polarisation beyond it. The motion and its forces are only those within the cell. By the forces that set off that motion, the phonons' mean energy is 101 meV, and so the Huang–Rhys factor is 4.8. That makes the band 0.52 eV wide at half its height in the cold, and 0.53 eV at 300 K. The two states' parabolas cross 2.5 eV up, which is the classical barrier to capture without light. Any error in HSE06's gap passes into these energies. Stiff modes rule the phonons' mean energy, and far softer ones the atoms' motion, so that Huang–Rhys factor can't be trusted. This isn't the light of a transition within Dy's own d or f shells, which wasn't calculated. The hole is taken from its band's edge, though by this method it first traps itself in this crystal, by 0.61 eV, which would lower the zero-phonon line by as much. In our tests in GaN, this method's emission peaks were 0.15 to 0.9 eV too low.", "The 4f electrons of Dy are held in the core, so any band edge, level or trapping that they would bring is left out. No run was made at a negative charge, since the search stops where PBEsol shows no level of the defect's own for more electrons, so such a state isn't ruled out.", "With the Fermi level less than 1.68 eV above the valence-band top its energy is below zero, so it would form until it had pushed the Fermi level back.", "The level (+1/0) is probably shallow, since nearly all of its depth is the correction for the cell's size. Each charge's spin was chosen at a k-point that splits degenerate levels, and in PBEsol unless another came close there, so a higher one may be the true one. Only the nearest neighbours are listed, so longer bonds may be left out. HSE06 often makes so wide a gap too narrow, by a few tenths of an eV or, in the widest, by over 2 eV, so levels may lie further from one edge or both than is given, and one just inside the true gap may be missed. The edges' error also passes into the formation energies of charged states, and of those with a shallow or localised carrier.", "The remaining notes are on the crystal's structure and ground state.", "Learned potentials relaxed some other structures of this formula and put them higher, and DFT didn't calculate them, so one may still be lower."]}, "run_times": {"this_property": ["Our DFT code, r²SCAN single point, 2 runs (2 atoms): 3 s (6×6×6 k-mesh) and 4 s (9×9×9 k-mesh) on 4 vCPUs (AMD EPYC).", "Our DFT code, r²SCAN single point with band energies, 2 runs (2 atoms, 6×6×6 k-mesh): 4 s (bands at 47 k-points) and 4 s (bands at 3 k-points) on 4 vCPUs.", "Our DFT code, HSE06 single point with band energies (2 atoms, 5×5×5 k-mesh, bands at 1 k-point): 5 s on 16 vCPUs (AMD EPYC).", "Our DFT code, r²SCAN single point with band energies (2 atoms, 7×7×7 k-mesh, bands at 4 k-points): 4 s on 4 vCPUs (AMD EPYC).", "Our DFT code, r²SCAN DFPT Γ-point phonons, permittivity and Born charges with their ground state (2 atoms, 6×6×6 k-mesh, further k-points of its own for the field's response): 8 s on 4 vCPUs (AMD EPYC).", "pydefect, finite-size charge corrections, 9 runs: 2 to 3 s each on 4 vCPUs (AMD EPYC), summing to 19 s.", "Its runs, timed or not, include those on the perfect crystal, and any on an element, but not those behind its hull of competing phases."]}}